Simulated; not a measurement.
{"material": "amorphous Si₇₂Mg₂₈ oxynitride with 41% N", "family": "silicate glasses and oxynitrides", "design": {"base": "Si", "second": "Mg", "second_percent": 28, "third": null, "third_percent": 0, "fourth": null, "fourth_percent": 0, "nitrogen": 41}, "nominal_atomic_percent": {"Mg": 11.54, "N": 24.11, "O": 34.69, "Si": 29.66}, "method": "One cell of this glass, which learned potentials quenched from the melt and DFT then relaxed. One cell's values scatter about the glass's. Springs kept the hot anions from pairing. So fast a quench leaves more disorder than a real glass has, and the composition may really crystallise or unmix. VASP then calculated the cells in r²SCAN+rVV10 at one k-point, without spin. A cell counts as relaxed if no force is over 0.15 eV/Å. A learned potential proposes how the ions follow a strain or a field, and directions in which it slides are pinned. That can leave one cell's modulus a fifth too high. The moduli are Voigt's averages, an upper bound. Neighbours are counted within 1.32 times the cation's usual distance to its three nearest anions, and their means are over the cations. The mean bond length averages each kind of bond's median. The formation energy is from the elements' crystals and molecules, whose runs had their own cutoff and k-meshes, with no correction. The electrons' responses are plain r²SCAN's. The spectrum is of independent electrons on a finer mesh, with the empty bands raised by HSE06's shift. Tauc's line is fitted where α is 30,000 to 200,000 per cm, and no gap is given where it ends well below the cells' lowest transitions. The index is at 633 nm, from ε∞ in a finite field, with that spectrum's dispersion.", "check_against_measurements": {"summary": "Against measurements on dense films and bulk glasses of oxides and oxynitrides, this method's mean error, and its root-mean-square error in a change, were: density 1% low and 5% (45 cases); Young's modulus 18% low and 21% (29 cases); index 1% high and 3% (34 cases); dielectric constant κ 3% low and 37% (76 cases); Tauc gap 13% low and 23% (31 cases, and 1 with no value). Over amorphous materials of all sorts, they were 1% high and 2% for 50 bond lengths, and 1% high and 13% for 53 coordination numbers. No formation energy or thermal conductivity was compared.", "properties": {"density": {"bar": "met", "least_change_taken_as_resolved": "12%"}, "Young's modulus": {"bar": "missed, with an error in a change of 21% (23% among films), against a bar of 11% and 64% for predicting no change", "least_change_taken_as_resolved": "26%"}, "refractive index": {"bar": "missed, with an error in a change of 4.1% among films, against a bar of 3.5% and 19% for predicting no change", "least_change_taken_as_resolved": "7%"}, "dielectric constant κ": {"bar": "missed, with an error in a change of 37% (45% among films), against a bar of 15% and 90% for predicting no change", "least_change_taken_as_resolved": "45%"}, "Tauc gap": {"bar": "missed, with an error in a change of 23%, against a bar of 9% and 39% for predicting no change", "least_change_taken_as_resolved": "26%"}, "mean bond length": {"bar": "missed, with an error in a change of 2.7% among films, against a bar of 2% and 22% for predicting no change", "least_change_taken_as_resolved": "4%"}, "mean coordination number": {"bar": "missed, with an error in a change of 13% (15% among films), against a bar of 10% and 69% for predicting no change", "least_change_taken_as_resolved": "17%"}}}, "atoms_in_the_cell": {"Mg": 11, "N": 24, "O": 35, "Si": 30}, "density_g_per_cm3": 2.724, "youngs_modulus_gpa": 121.095, "mean_coordination": 4.244, "mean_bond_length_angstrom": 1.806, "formation_energy_ev_per_atom": -2.14, "static_dielectric_constant": 7.443, "refractive_index": 1.732, "tauc_gap_ev": 5.037, "bulk_modulus_gpa": 83.521, "shear_modulus_gpa": 48.116, "electronic_dielectric_constant": 2.937, "hse06_gap_between_levels_at_gamma_ev": 3.703, "failures": [], "structure_from_the_learned_potential": {"cubic_cell_side_angstrom": 10.728, "positions_angstrom": {"Mg": [[3.696, 3.22, 5.77], [4.209, 0.261, 1.33], [1.285, 5.579, 6.599], [1.252, 0.468, 0.542], [9.404, 7.911, 2.739], [7.801, 9.58, 5.275], [3.106, 0.287, 6.035], [6.201, 7.534, 1.953], [0.617, 3.799, 9.527], [7.351, 10.159, 8.995], [1.055, 6.126, 0.879]], "N": [[2.69, 5.743, 1.994], [6.491, 8.552, 4.006], [3.929, 8.292, 9.197], [4.012, 3.88, 3.707], [6.276, 3.15, 3.206], [0.664, 1.721, 9.669], [9.63, 8.058, 9.441], [1.582, 3.069, 2.584], [9.295, 7.004, 7.158], [6.813, 8.273, 9.697], [8.134, 9.732, 7.226], [8.033, 2.768, 5.229], [5.963, 5.984, 3.532], [5.671, 4.216, 5.959], [2.186, 1.752, 4.951], [7.495, 4.412, 7.706], [2.323, 8.252, 3.199], [1.822, 0.248, 2.447], [0.218, 9.215, 1.209], [8.5, 5.841, 9.766], [6.817, 6.733, 6.067], [6.859, 0.401, 4.079], [4.409, 3.944, 0.929], [5.126, 6.669, 0.438]], "O": [[4.767, 2.583, 9.17], [8.169, 7.573, 1.255], [0.697, 1.212, 7.05], [0.224, 4.386, 0.682], [9.236, 3.212, 9.529], [0.027, 9.158, 6.812], [4.297, 1.619, 6.718], [3.125, 10.603, 10.556], [5.405, 9.698, 1.973], [5.497, 1.815, 0.963], [9.659, 3.607, 3.082], [0.168, 5.327, 8.46], [1.821, 5.265, 4.308], [6.822, 3.712, 10.321], [8.645, 0.607, 9.952], [5.177, 0.016, 8.725], [6.698, 1.863, 7.463], [9.022, 5.291, 5.038], [5.451, 6.156, 8.408], [10.077, 1.972, 1.115], [2.258, 6.827, 7.642], [0.627, 9.965, 9.309], [3.869, 1.597, 2.741], [4.27, 10.059, 4.379], [2.655, 10.715, 8.092], [1.389, 7.568, 10.172], [2.926, 5.693, 10.042], [8.912, 7.9, 4.692], [2.012, 3.65, 6.819], [2.263, 9.299, 5.609], [10.589, 3.276, 5.551], [0.853, 7.181, 5.137], [0.186, 6.678, 2.586], [4.24, 7.489, 5.101], [0.112, 9.445, 3.999]], "Si": [[2.556, 4.451, 3.065], [7.088, 1.989, 4.049], [0.015, 3.295, 1.865], [9.33, 8.704, 7.559], [3.881, 5.594, 0.738], [0.688, 8.774, 5.413], [3.718, 9.984, 9.194], [1.155, 2.467, 6.073], [1.114, 0.581, 8.49], [6.261, 5.545, 7.147], [8.107, 7.456, 10.366], [2.258, 1.617, 3.279], [2.646, 7.079, 9.127], [7.036, 3.211, 6.588], [5.761, 9.945, 3.519], [7.978, 4.275, 9.368], [5.568, 4.51, 4.131], [1.471, 6.735, 3.563], [5.392, 3.038, 10.602], [4.797, 2.894, 2.292], [5.199, 1.527, 8.015], [0.246, 8.754, 10.33], [5.396, 7.37, 9.642], [9.696, 6.367, 8.653], [1.142, 9.478, 2.636], [9.347, 3.768, 4.666], [5.854, 7.188, 4.69], [3.348, 8.692, 4.491], [8.512, 6.699, 5.685], [9.688, 1.748, 10.212]]}}, "structure_relaxed_by_dft": {"cubic_cell_side_angstrom": 10.694, "positions_angstrom": {"Mg": [[3.687, 3.212, 5.755], [4.175, 0.247, 1.337], [1.262, 5.532, 6.542], [1.248, 0.455, 0.522], [9.368, 7.905, 2.734], [7.781, 9.569, 5.247], [3.134, 0.274, 5.988], [6.168, 7.538, 1.96], [0.657, 3.798, 9.481], [7.315, 10.146, 8.965], [1.015, 6.112, 0.875]], "N": [[2.654, 5.731, 2.014], [6.473, 8.524, 3.994], [3.895, 8.256, 9.151], [3.998, 3.859, 3.704], [6.268, 3.146, 3.195], [0.68, 1.723, 9.631], [9.579, 8.05, 9.402], [1.577, 3.044, 2.571], [9.258, 7.001, 7.138], [6.776, 8.261, 9.66], [8.09, 9.737, 7.194], [8.02, 2.762, 5.216], [5.921, 5.973, 3.516], [5.678, 4.201, 5.946], [2.173, 1.725, 4.94], [7.502, 4.417, 7.689], [2.327, 8.216, 3.192], [1.841, 0.234, 2.418], [0.22, 9.166, 1.203], [8.484, 5.83, 9.766], [6.798, 6.719, 6.049], [6.855, 0.403, 4.044], [4.384, 3.935, 0.936], [5.086, 6.665, 0.452]], "O": [[4.713, 2.568, 9.137], [8.126, 7.575, 1.264], [0.643, 1.205, 7.024], [0.225, 4.363, 0.675], [9.21, 3.2, 9.501], [0.025, 9.144, 6.809], [4.324, 1.606, 6.664], [3.119, 10.584, 10.505], [5.376, 9.647, 1.963], [5.472, 1.799, 0.954], [9.617, 3.577, 3.067], [0.159, 5.306, 8.408], [1.801, 5.233, 4.317], [6.783, 3.7, 10.281], [8.646, 0.578, 9.916], [5.169, 0.009, 8.69], [6.702, 1.871, 7.489], [8.999, 5.293, 5.01], [5.43, 6.123, 8.393], [10.051, 1.94, 1.115], [2.273, 6.751, 7.583], [0.646, 9.933, 9.282], [3.874, 1.578, 2.758], [4.262, 10.03, 4.382], [2.653, 10.686, 8.036], [1.359, 7.521, 10.105], [2.898, 5.656, 10.015], [8.896, 7.907, 4.681], [2.018, 3.612, 6.829], [2.254, 9.264, 5.602], [10.576, 3.304, 5.537], [0.845, 7.157, 5.122], [0.166, 6.655, 2.586], [4.229, 7.465, 5.116], [0.129, 9.434, 3.984]], "Si": [[2.538, 4.419, 3.069], [7.094, 1.987, 4.018], [0.014, 3.269, 1.856], [9.279, 8.701, 7.54], [3.848, 5.583, 0.753], [0.673, 8.747, 5.406], [3.703, 9.947, 9.147], [1.149, 2.447, 6.06], [1.111, 0.579, 8.45], [6.254, 5.531, 7.128], [8.067, 7.446, 10.34], [2.254, 1.596, 3.269], [2.628, 7.031, 9.075], [7.041, 3.202, 6.584], [5.749, 9.917, 3.504], [7.96, 4.268, 9.354], [5.558, 4.496, 4.117], [1.474, 6.701, 3.541], [5.352, 3.029, 10.567], [4.789, 2.878, 2.293], [5.187, 1.522, 7.987], [0.234, 8.726, 10.287], [5.367, 7.35, 9.618], [9.66, 6.353, 8.624], [1.152, 9.437, 2.621], [9.322, 3.767, 4.651], [5.832, 7.166, 4.682], [3.339, 8.657, 4.487], [8.49, 6.698, 5.665], [9.675, 1.74, 10.171]]}}, "run_times": ["melt and quench on the learned potential PET-MAD-S 1.6 (with VASP's single points, to correct its pressure), 6 runs (99 to 100 atoms): 3,781 to 4,730 s each on 4 vCPUs (AMD EPYC, Intel Xeon).", "r²SCAN+rVV10 relaxation in VASP, 6 runs (99 to 100 atoms): 192 to 277 s each on 16 vCPUs (AMD EPYC, Intel Xeon).", "r²SCAN response to a field in VASP, 4 runs (99 to 100 atoms): 382 to 1,241 s each on 16 vCPUs (AMD EPYC, Intel Xeon).", "r²SCAN+rVV10 force constants in VASP, 4 runs (99 to 100 atoms): 522 to 583 s each on 16 vCPUs (AMD EPYC).", "r²SCAN+rVV10 elastic constants in VASP, 6 runs (99 to 100 atoms): 521 to 1,334 s each on 16 vCPUs (AMD EPYC).", "HSE06 levels in VASP, 4 runs (99 to 100 atoms): 76 to 170 s each on 16 vCPUs (AMD EPYC, Intel Xeon).", "r²SCAN optical spectrum in VASP, 4 runs (99 to 100 atoms): 267 to 657 s each on 16 vCPUs (AMD EPYC, Intel Xeon)."]}